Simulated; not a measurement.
{"formula": "Ru2MnAl", "space_group": "P4/mmm", "property": "magnetocrystalline anisotropy and orbital moments", "method": {"name": "r²SCAN with spin–orbit coupling, in the projected form, by second variation, summed by tetrahedra", "program": "dft", "known_error": "On 20 ferromagnetic metals in our tests, given their measured structures and orders, it had the measured easy direction for 16 and the anisotropy constant within a factor of two for 10, but another order can reverse its sign. r²SCAN has no unique form for spins that can tilt. On 60 random magnets with small cells, in the DFT code but with smearing, older PAW data and coarser k-meshes, the spin–orbit part in its multicollinear form, which we trust less, differed from the projected form's by a median of 21%, and had the other sign for 6. In the projected form, second variation came within 10% of self-consistent runs for 56 of the 58 of those that had both."}, "notes": ["The anisotropy is for 0 K, and includes the dipolar energy. We haven't tested the orbital moments against measurements.", "The remaining notes are on the crystal's structure and ground state.", "r²SCAN can give a metal moments that are too large, or that the real one lacks, and can choose the wrong order."], "structure": {"cell": {"a": 4.222, "c": 2.973}, "sites": [["Ru", "2e", 0, 0.5, 0.5], ["Mn", "1a", 0, 0, 0], ["Al", "1c", 0.5, 0.5, 0]], "relaxed_in": "r²SCAN", "starting_structure": "a calculated one from the Open Quantum Materials Database"}, "values": {"anisotropy_constant_MJ_per_m3": -0.99, "anisotropy_energy_meV_per_magnetic_atom": -0.33, "easy_plane_at_right_angles_to": "c", "direction_is_clear_of_the_k_point_error": true, "orbital_moments_μB": {"spins along c": {"Mn": 0.025}, "spins along a": {"Mn": 0.023}}}, "ground_state": {"method": "r²SCAN", "program": "dft", "energy_above_hull_meV_per_atom": 24, "magnetic_order": "antiferromagnetic"}, "notes_on_the_results": {"notes": ["In the calculated order, spins are opposed in all of the Mn–Mn pairs at 2.97 Å and in all at 4.22 Å. The real crystal's pattern can be another.", "Spin–orbit coupling is added to the collinear state by second variation. In r²SCAN the spin moments within atomic spheres are Mn ±3.30 μB.", "The spins lie in the plane at right angles to c. Along c they cost 0.326 meV per magnetic atom more, so K = −0.99 MJ/m³, to within about 0.03 from the k-points and how they are summed.", "In meV per magnetic atom, the energy along a less that along c is made of −0.289 from spin–orbit coupling in second variation with smearing, +0.009 from removing the smearing and −0.045 from the dipolar fields between the atoms (without a sample's shape). Half the change in each element's spin–orbit energy is Ru −0.286, Mn −0.028, Al +0.001. That splits what two elements cause together equally between them, and would add up to the first part if second order were exact.", "Orbital moments are means over a site's atoms, projected on orthogonalised (Löwdin) atomic orbitals, in second variation, and positive where parallel to the atom's spin.", "The dipolar part is summed over the spin density of the run without spin–orbit coupling. It leaves out each atom's field on itself, taking an atom to be all the points that lie nearest to it.", "In its projected form, r²SCAN sees the spin density only along the direction that is being tested, so a tilt of the spins away from that direction has no exchange field.", "The finest k-mesh has 9,261 points. The directions' energies are summed on it by tetrahedra, which have no smearing but converge more slowly with the k-mesh. The density, the spin and orbital moments and the elements' shares have a Gaussian smearing of 0.1 eV. The PAW data and the cutoff, of 528 eV, are the defaults of the DFT code.", "The remaining notes are on the crystal's structure and ground state.", "The crystal lies 24 meV per atom above another structure of this formula, one from the Materials Project in space group Fm-3m."]}, "run_times": {"this_property": ["r²SCAN single point (8 atoms, 7×7×7 k-mesh, spin-polarised): 11 s on 4 vCPUs (Intel Xeon).", "NumPy and SciPy, dipolar sum over the spin density: 3 s on 4 vCPUs (Intel Xeon).", "r²SCAN single point with force-theorem magnetic anisotropy, continued from the converged state, 2 runs (8 atoms, 7×7×7 k-mesh, spin-polarised): 1.7 min (14×14×14 k-mesh for the non-self-consistent bands) and 3.8 min (21×21×21 k-mesh for the non-self-consistent bands) on 4 vCPUs (Intel Xeon).", "Together these used 23 vCPU-minutes."]}}